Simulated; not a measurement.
{"formula": "CrSO4·5H2O", "space_group": "P-1", "property": "electric field gradients and quadrupole couplings", "method": {"name": "r²SCAN+U+rVV10 (U = 1 eV on Cr)", "program": "dft", "known_error": "In our tests on 74 crystals, none a known magnet or with a U, 83 quadrupole couplings lay typically 10% from the measured ones, but small ones can be far off, and in four salts with nearly degenerate d orbitals Fe's Mössbauer splittings were mostly 1.6 to 3 times too large."}, "notes": ["The gradients are for atoms at rest. Vzz is the tensor's principal value of largest size. A coupling is the size of eQVzz/h, for the isotope's tabulated quadrupole moment Q (Stone, IAEA, INDC(NDS)-0833, 2021). A site's number counts its element's sites in the structure's order.", "The gradients are those of the magnetic state, whose order, uneven filling of the orbitals or slight distortion can give a site a gradient or an asymmetry that the structure's symmetry forbids. Where it makes a site's atoms differ, the largest is given. An NQR line leaves out the hyperfine field of that order, which would split it.", "Our tests had no ²H. Where water or a CH₃, NH₃ or NH₄ group turns, a measured coupling is an average, and can be far smaller.", "The remaining notes are on the crystal's structure and ground state.", "In our tests on oxides, the gap in r²SCAN with a U missed measured ones by 0.5 eV on average, and was about as often too wide as too narrow.", "r²SCAN+U+rVV10 can choose the wrong magnetic order, or give one to a crystal that really has none."], "caution": "Some of these results are doubtful; see the notes after them.", "structure": {"cell": {"a": 6.025, "b": 6.084, "c": 10.613, "alpha": 77.09, "beta": 82.73, "gamma": 72.21}, "sites": [["Cr", "1a", 0, 0, 0], ["Cr", "1g", 0, 0.5, 0.5], ["H", "2i", 0.0968, 0.1746, 0.7076], ["H", "2i", 0.117, 0.3173, 0.1008], ["H", "2i", 0.1608, 0.6291, 0.8777], ["H", "2i", 0.2285, 0.7966, 0.5145], ["H", "2i", 0.2484, 0.6147, 0.6481], ["H", "2i", 0.2905, 0.9039, 0.3051], ["H", "2i", 0.3264, 0.1016, 0.3668], ["H", "2i", 0.3419, 0.1599, 0.6286], ["H", "2i", 0.3528, 0.1791, 0.8707], ["H", "2i", 0.4368, 0.895, 0.8898], ["S", "2i", 0.3777, 0.5123, 0.2152], ["O", "2i", 0.0175, 0.7351, 0.9102], ["O", "2i", 0.146, 0.6983, 0.5776], ["O", "2i", 0.1713, 0.1988, 0.621], ["O", "2i", 0.2048, 0.7479, 0.1895], ["O", "2i", 0.305, 0.0342, 0.9], ["O", "2i", 0.3371, 0.3909, 0.3494], ["O", "2i", 0.3641, 0.3702, 0.1216], ["O", "2i", 0.3631, 0.9302, 0.3754], ["O", "2i", 0.3834, 0.4547, 0.7989]], "relaxed_in": "r²SCAN+U+rVV10 (U = 1 eV on Cr)", "starting_structure": "a calculated one from the Materials Project"}, "values": {"sites": {"Cr1": {"Vzz_1e21_V_per_m2": -4.71, "asymmetry": 0.1, "isotope": "53Cr", "quadrupole_coupling_size_MHz": 17.1, "highest_NQR_line_MHz": 8.56}, "Cr2": {"Vzz_1e21_V_per_m2": -3.72, "asymmetry": 0.25, "isotope": "53Cr", "quadrupole_coupling_size_MHz": 13.5, "highest_NQR_line_MHz": 6.82}, "H1": {"Vzz_1e21_V_per_m2": 3.88, "asymmetry": 0.1, "isotope": "2H", "quadrupole_coupling_size_MHz": 0.268, "highest_NQR_line_MHz": 0.208}, "H2": {"Vzz_1e21_V_per_m2": 3.16, "asymmetry": 0.17, "isotope": "2H", "quadrupole_coupling_size_MHz": 0.218, "highest_NQR_line_MHz": 0.173}, "H3": {"Vzz_1e21_V_per_m2": 3.29, "asymmetry": 0.17, "isotope": "2H", "quadrupole_coupling_size_MHz": 0.227, "highest_NQR_line_MHz": 0.18}, "H4": {"Vzz_1e21_V_per_m2": 3.18, "asymmetry": 0.14, "isotope": "2H", "quadrupole_coupling_size_MHz": 0.22, "highest_NQR_line_MHz": 0.173}, "H5": {"Vzz_1e21_V_per_m2": 3.58, "asymmetry": 0.12, "isotope": "2H", "quadrupole_coupling_size_MHz": 0.247, "highest_NQR_line_MHz": 0.193}, "H6": {"Vzz_1e21_V_per_m2": 3.67, "asymmetry": 0.1, "isotope": "2H", "quadrupole_coupling_size_MHz": 0.254, "highest_NQR_line_MHz": 0.197}, "H7": {"Vzz_1e21_V_per_m2": 3.35, "asymmetry": 0.12, "isotope": "2H", "quadrupole_coupling_size_MHz": 0.231, "highest_NQR_line_MHz": 0.18}, "H8": {"Vzz_1e21_V_per_m2": 2.94, "asymmetry": 0.14, "isotope": "2H", "quadrupole_coupling_size_MHz": 0.203, "highest_NQR_line_MHz": 0.159}, "H9": {"Vzz_1e21_V_per_m2": 3.28, "asymmetry": 0.15, "isotope": "2H", "quadrupole_coupling_size_MHz": 0.226, "highest_NQR_line_MHz": 0.178}, "H10": {"Vzz_1e21_V_per_m2": 3.22, "asymmetry": 0.15, "isotope": "2H", "quadrupole_coupling_size_MHz": 0.223, "highest_NQR_line_MHz": 0.175}, "S": {"Vzz_1e21_V_per_m2": 0.8, "asymmetry": 0.27, "isotope": "33S", "quadrupole_coupling_size_MHz": 1.35, "highest_NQR_line_MHz": 0.683}, "O1": {"Vzz_1e21_V_per_m2": -14.4, "asymmetry": 0.57, "Vzz_axis": "at 89° to the line to its nearest atom, an H", "isotope": "17O", "quadrupole_coupling_size_MHz": 8.92, "highest_NQR_line_MHz": 2.53}, "O2": {"Vzz_1e21_V_per_m2": -13.2, "asymmetry": 0.72, "Vzz_axis": "at 84° to the line to its nearest atom, an H", "isotope": "17O", "quadrupole_coupling_size_MHz": 8.15, "highest_NQR_line_MHz": 2.26}, "O3": {"Vzz_1e21_V_per_m2": -13.5, "asymmetry": 0.73, "Vzz_axis": "at 84° to the line to its nearest atom, an H", "isotope": "17O", "quadrupole_coupling_size_MHz": 8.37, "highest_NQR_line_MHz": 2.32}, "O4": {"Vzz_1e21_V_per_m2": 13.5, "asymmetry": 0.1, "Vzz_axis": "towards a neighbouring S", "isotope": "17O", "quadrupole_coupling_size_MHz": 8.33, "highest_NQR_line_MHz": 2.49}, "O5": {"Vzz_1e21_V_per_m2": -14.3, "asymmetry": 0.62, "Vzz_axis": "at 89° to the line to its nearest atom, an H", "isotope": "17O", "quadrupole_coupling_size_MHz": 8.88, "highest_NQR_line_MHz": 2.5}, "O6": {"Vzz_1e21_V_per_m2": 13.4, "asymmetry": 0.07, "Vzz_axis": "towards a neighbouring S", "isotope": "17O", "quadrupole_coupling_size_MHz": 8.26, "highest_NQR_line_MHz": 2.48}, "O7": {"Vzz_1e21_V_per_m2": 13.6, "asymmetry": 0.18, "Vzz_axis": "towards a neighbouring S", "isotope": "17O", "quadrupole_coupling_size_MHz": 8.4, "highest_NQR_line_MHz": 2.5}, "O8": {"Vzz_1e21_V_per_m2": -12.5, "asymmetry": 0.87, "Vzz_axis": "at 89° to the line to its nearest atom, an H", "isotope": "17O", "quadrupole_coupling_size_MHz": 7.71, "highest_NQR_line_MHz": 2.08}, "O9": {"Vzz_1e21_V_per_m2": 13.5, "asymmetry": 0.09, "Vzz_axis": "towards a neighbouring S", "isotope": "17O", "quadrupole_coupling_size_MHz": 8.35, "highest_NQR_line_MHz": 2.5}}}, "ground_state": {"method": "r²SCAN+U+rVV10", "program": "dft", "energy_above_hull_meV_per_atom": 45, "magnetic_order": "ferromagnetic", "kind_of_order_is_decided_in_this_method": false}, "notes_on_the_results": {"notes": ["By Löwdin's projections, O1's p orbital along the axis of Vzz holds 1.96 electrons, and the two across it 1.58 each on average; O5's p orbital along the axis of Vzz holds 1.95 electrons, and the two across it 1.58 each on average; O7's p orbital along the axis of Vzz holds 1.44 electrons, and the two across it 1.79 each on average. These counts move charge from anions to cations, so they compare only between sites with like neighbours, and to about 0.03 electron. In our tests such counts followed large changes of a gradient, but not always those of about 10%.", "Where the asymmetry is near 1, Vzz's sign and axis say little.", "The remaining notes are on the crystal's structure and ground state.", "The magnetic order is undecided, since the lowest states are too close to rank with confidence.", "The electrons with a U may settle in several states, and this is the lowest that a search found in this cell."]}, "run_times": {"this_property": ["r²SCAN+U+rVV10 single point with electric field gradients (42 atoms, 120 k-points, spin-polarised): 68 s on 16 vCPUs (AMD EPYC).", "r²SCAN+U+rVV10 single point (42 atoms, 120 k-points, spin-polarised): 81 s on 16 vCPUs (AMD EPYC).", "Together these used 40 vCPU-minutes."]}}